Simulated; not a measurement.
{"formula": "Li5NCl2", "space_group": "R-3m", "property": "lattice thermal conductivity", "of": {"temperature_K": 600}, "method": {"name": "the phonons' Boltzmann equation with three-phonon, four-phonon and isotope scattering, and wave-like tunnelling between branches, on forces from r²SCAN", "program": "The DFT code, phono3py 4.13 and FourPhonon 1.3, with our own scripts for the force constants", "known_error": "In our tests near 300 K, some in PBEsol, crystals that were too anharmonic for this method or had imaginary modes came out at 0.3 to 4 times the measured value."}, "notes": ["The crystal is taken as perfectly ordered, and any mixing of its elements on one kind of site, as in a solid solution, would usually lower the conductivity, and greatly if their masses differ widely.", "An element's sites are numbered in the order in which the structure lists them.", "Wavevectors q are in the reciprocal axes of the conventional cell.", "The remaining notes are on the crystal's structure and ground state.", "The gap in r²SCAN is typically 20 to 30% too narrow, by our tests."], "caution": "Some of these results are doubtful; see the notes after them.", "values": {"conductivity_W_per_m_K": null}, "structure": {"cell": {"a": 3.623, "c": 28.568}, "sites": [["Li", "3a", 0, 0, 0], ["Li", "6c", 0, 0, 0.1741], ["Li", "6c", 0, 0, 0.4333], ["N", "3b", 0, 0, 0.5], ["Cl", "6c", 0, 0, 0.2817]], "relaxed_in": "r²SCAN", "starting_structure": "a calculated one from the Materials Project"}, "ground_state": {"method": "r²SCAN", "program": "dft", "energy_above_hull_meV_per_atom": 0, "magnetic_order": "none"}, "notes_on_the_results": {"notes": ["The conductivity isn't settled, since in displacements as large as thermal motion's at 600 K the cubic forces are 31.0% of the harmonic ones, and we trust force constants of the lattice at rest only up to 30%. The fitted force constants give no imaginary phonon.", "Its phonons' widths are on average 20.6% of their frequencies, counting none as over 100%, where we trust this perturbation theory only up to 8%. Without four-phonon scattering, whose calculated rates are unsure once they are so high, the mean width would be 9.5%. The solution itself came to 1.44 W/(m K), as a mean over directions. That and the figures below may be far off, and count as no values. In our tests, crystals that were too anharmonic mostly came out at 0.4 to 0.9 times their measured conductivities, but CuI at 4 times. The force constants were fitted to the forces in 108 randomly displaced supercells, with Born charges found by perturbation theory with r²SCAN.", "By direction, the solution came to 1.59 W/(m K) in the plane of a and b, and 1.15 along c.", "The heat capacity is 2.89 MJ/(m³ K). In displacements as large as classical thermal motion's, the cubic forces are 31% of the harmonic ones. The strongest bonds set that figure, which says little of a loosely held atom. Over all the modes, most of which carry little heat, the phonons' widths are on average 20.6% of their frequencies, and would be 9.5% without four-phonon scattering. Four-phonon collisions make 26% of the scattering of those that carry the heat.", "Half of the heat is carried by phonons below 99 cm⁻¹, and nine tenths below 367, in a spectrum that reaches 712. Half is carried by free paths of over 1.6 nm, in modes that hold 2.1% of the heat capacity. Half is carried by phonons that are faster than 3.2 km/s, and half by those that live longer than 0.62 ps. These medians follow whichever modes still carry the heat, so more scattering can raise them.", "By frequency, in steps of 100 cm⁻¹ from zero, the shares of the heat are 51, 34, 3, 3, 2 and 3%, with 3% above 600. By branch, counted from the lowest at each wavevector, the first 6 carry 14, 20, 25, 7, 8 and 4%, and the other 18 together 21%.", "These are the 8 modes with the largest shares of the heat on this mesh of 1,521 wavevectors, each with its number of equivalent wavevectors, its frequency, speed and lifetime, and their joint share: branch 3 at q = (0, 0, 1/3), ×2, 25 cm⁻¹, 6.4 km/s, 27 ps, 5.7%; branch 3 at q = (0, 1/13, 1/3), ×6, 59 cm⁻¹, 6.0 km/s, 2.7 ps, 3.1%; branch 3 at q = (1/13, 0, 0), ×6, 55 cm⁻¹, 6.1 km/s, 2.1 ps, 3.0%; branch 2 at q = (1/13, 0, 1/3), ×6, 37 cm⁻¹, 3.9 km/s, 5.9 ps, 2.8%; branch 2 at q = (1/13, 0, 0), ×6, 33 cm⁻¹, 3.9 km/s, 3.9 ps, 2.2%; branch 1 at q = (1/13, 0, 1/3), ×6, 35 cm⁻¹, 3.8 km/s, 4.6 ps, 2.1%; branch 2 at q = (1/13, 0, 2/3), ×6, 46 cm⁻¹, 3.7 km/s, 4.4 ps, 1.4%; branch 3 at q = (1/13, 0, 1/3), ×6, 58 cm⁻¹, 5.9 km/s, 1.1 ps, 1.3%. The modes nearest Γ also stand for the longer waves that the mesh misses, so their shares, and those of the lowest frequencies, depend on the mesh. The four-phonon rates are sampled at random, so the lifetime and share of a mode that is scattered mostly that way can be far off.", "It would be 27% higher without four-phonon scattering, the same with one isotope of each element, and the same by relaxation times. Tunnelling between modes gives 41% of it, or 0.59 W/(m K), which is left out of the shares of the heat above. Our own correction for the longest sound waves, which phono3py's mesh samples poorly, gives 4% of the conductivity. In grains of 100 nm, whose walls scatter every phonon, it is 1.37 W/(m K), or 95% as much. That includes 0.59 W/(m K) of tunnelling, which was calculated again with the walls' scattering added to the modes' widths. Of the heat in those grains, tunnelling aside, half is carried below 105 cm⁻¹ and nine tenths below 382, and the lowest three branches carry 56%. With tunnelling, the conductivity within such a grain is 1.54 W/(m K) along a, 1.54 along b and 1.03 along c. Tunnelling isn't calculated again for the mean values without four-phonon scattering and with one isotope of each element, but is held at 0.59 W/(m K).", "By the fitted force constants, the lowest optical mode at Γ is 104 cm⁻¹, moving the atoms mostly perpendicular to c, with 97% of its kinetic energy on Cl; and the lowest mode of the waves that double the cell, at q = (0, 0, 3/2), is 62 cm⁻¹, moving the atoms mostly perpendicular to c, with 41% of its kinetic energy on Cl, 38% on Li (21% on Li2 and 16% on Li3) and 22% on N. A mode can be low because its atoms are heavy, so these shares needn't show which atom is held most loosely.", "At 600 K its phonons are strongly damped. Heat then also shifts their frequencies, which is left out, and can change the value by a third or more.", "A separate calculation of its harmonic spectrum, by frozen waves, found no imaginary mode at its own wavevectors."]}, "run_times": {"this_property": ["Drawing of randomly displaced supercells: 1 s on 4 vCPUs (Intel Xeon).", "r²SCAN single point, 112 runs: from 6 s (24 atoms, 2×2×2 k-mesh) to 16 s (40 atoms, 2×2×2 k-mesh) on 4 vCPUs, summing to 19 min.", "r²SCAN DFPT permittivity and Born charges with their ground state (8 atoms, 169 k-points, further k-points of its own for the field's response): 9 s on 16 vCPUs (AMD EPYC).", "phono3py and FourPhonon, phonon Boltzmann transport with three-phonon scattering and randomly sampled four-phonon processes, after a fit of force constants to given forces (8 atoms, 1,521 three-phonon q-points): 2.2 min on 16 vCPUs (Intel Xeon).", "Together these used 1.9 vCPU-hours."]}}